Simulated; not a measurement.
{"formula": "LiOH", "space_group": "P4/nmm", "property": "orbital make-up of the electronic states", "method": {"name": "r²SCAN+rVV10, with Löwdin's projections of the states", "program": "our DFT code", "known_error": "In our tests on 61 crystals, our DFT code and VASP agreed within 0.05 eV on a centre and 1 point on a share nine times in ten, but another choice of orbitals often changes a share by 10 to 60% of itself, and typically moves a centre by 0.1 eV, or by 0.3 for an early metal's d and 0.7 for a metal's p."}, "notes": ["Our DFT code projects the states on free atoms' orbitals, made orthogonal by Löwdin's method, and our own script averages over energy, so counts and shares are approximate.", "A shell's centre is the mean energy of the middle 80% of its filled states, over all its element's atoms, and its marks are the means around their 10% and 90% points. Its count includes its share of the bonds, so a formally empty shell has one too.", "What a shell has below the lowest energy that is counted, as in the 2s bands of N, O and F, is left out, so its count can be short.", "Energies are from the valence-band top, and states are counted down to −12 eV. A shell may have gaps between its marks, so its centre is a mean and needn't be a level. Weight in a distant band can pull a mark far out, and the centre too.", "The shares of the highest filled and the lowest empty state are means over any states that are degenerate with them. Those within 0.3 eV can differ, since a flatter band nearby can outweigh that state.", "The remaining notes are on the crystal's structure and ground state.", "A real form can lie above another if it is made at high pressure or temperature. DFT can also misrank two forms, as r²SCAN puts rutile above anatase, and hcp Co above bcc.", "The gap in r²SCAN+rVV10 is typically 20 to 30% too narrow, by our tests."], "caution": "Some of these results are doubtful; see the notes after them.", "values": {"filled_shells": {"O 2p": {"electrons_per_atom": 5.3, "centre_eV": -1.82, "lower_mark_eV": -4.8, "upper_mark_eV": -0.4}, "H 1s": {"electrons_per_atom": 0.3, "centre_eV": -4.71, "lower_mark_eV": -4.9, "upper_mark_eV": -4.0}}, "shares_within_0.3_eV_of_the_valence_band_top_percent": {"O 2p": 98, "the rest": 2}, "shares_within_0.3_eV_of_the_conduction_band_bottom_percent": {"H 1s": 14, "O 2p": 6, "the rest": 80}, "shares_of_the_highest_filled_state_percent": {"O 2p": 99, "the rest": 1}, "shares_of_the_lowest_empty_state_percent": {"H 1s": 13, "O 2p": 4, "the rest": 83}}, "structure": {"origin_choice": 2, "cell": {"a": 3.497, "c": 4.17}, "sites": [["Li", "2a", 0.75, 0.25, 0], ["O", "2c", 0.25, 0.25, 0.2028], ["H", "2c", 0.25, 0.25, 0.4332]], "relaxed_in": "r²SCAN+rVV10", "starting_structure": "a measured one from the Crystallography Open Database"}, "ground_state": {"method": "r²SCAN+rVV10", "program": "our DFT code", "energy_above_hull_meV_per_atom": 7, "magnetic_order": "none"}, "notes_on_the_results": {"notes": ["The rest of the states lies in shells that aren't named, such as most elements' outer s, or in no orbital, as between the atoms. At the conduction-band bottom it is so large that the named shells are a poor description. Most metals' empty p shells aren't projected on, so their neighbours' counts and shares take in part of that weight.", "The remaining notes are on the crystal's structure and ground state.", "Its volume ends 6% smaller than in the measured structure from which it began. The calculation leaves out thermal and zero-point expansion.", "The crystal lies 7 meV per atom above another structure of this formula, one from our own calculations in space group P4_2/mbc."]}, "run_times": {"this_property": ["Our DFT code, r²SCAN+rVV10 single point with density of states (6 atoms, 294 k-points, 3,328-point k-mesh for the density of states): 7 s on 4 vCPUs (AMD EPYC)."]}}